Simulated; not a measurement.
{"material": "amorphous SiO₂/largely crystalline HfO₂ with an oxide layer of 75% Th and 25% B", "family": "dipole layers between amorphous silica and largely crystalline hafnia", "design": {"dopant": "B", "codopant": "Th", "share": 75}, "added_cations_1e14_per_cm2": {"B": 1.81, "Th": 5.44}, "method": "Learned potentials made this structure. NEP89 quenched the two films, and PET-MAD relaxed them, and then, with every mass set to 25 u, melted the middle of the stack at 5000 K, held it at 3200 K for 4.5 ps, cooled it to 1400 K in 9 ps and then to 100 K, and relaxed it. r²SCAN at 500 eV (PAW, Γ point, dipole correction) then relaxed it for up to 12 steps, towards 0.12 eV/Å. Atoms tagged 0 stayed where the potentials put them, and those tagged 2 moved as one body. The undoped stacks' and crystalline oxides' values were calculated beforehand in the DFT code, with the same PAW files. A threshold shift is the vacuum step of a blank, which is the same stack with a layer of HfO₂, less this stack's.", "check_against_measurements": "This method missed its check: for six elements, differences between mean shifts were 0.32 V off, where 0.25 was allowed and predicting no change gives 0.44. That supports a large change's direction, and not its size. The other quantities are unchecked. No measured shift was compared for B. No measured shift was compared for Th.", "limits": "There is no silicon channel, gate metal or fixed charge, and the layer was put at the interface by hand. The potentials have no explicit long-range electrostatics. PET-MAD's energies favour large dipoles more than r²SCAN's do, so it probably exaggerates differences between layers. The slab's free faces can set its gap. The melt's height is fixed by an assumed volume for each oxide, which the added thickness mostly repeats.", "note": "This is one small glass. Its step scatters from glass to glass by 0.6 to 1.2 V, depending on the layer, so only the mean of many is a prediction. A state's shares are as the DFT code divides it among the atoms, and another division would give other shares.", "zero_of_the_shifts": "The blank only adds HfO₂ to HfO₂, which should shift nothing, yet its vacuum step lies 0.26 ± 0.05 V from that of the stack with no layer, for an unknown cause. So the zero of these shifts is unsure by about that much, and those from the blank were mostly more negative than the measured ones.", "threshold_shift_of_all_cells_V": {"mean": -0.376, "standard_error": 0.064, "cells": 128, "mean_from_the_stack_with_no_layer": -0.111}, "r2SCAN": {"vacuum_step_hafnia_less_silica_eV": -0.937, "slab_gap_eV": 4.471, "highest_filled_state_shares": {"O": 0.95, "Si": 0.0, "Hf": 0.04, "Th": 0.0, "B": 0.0}, "lowest_empty_state_shares": {"O": 0.52, "Si": 0.08, "Hf": 0.02, "Th": 0.36, "B": 0.01}, "threshold_shift_V": -1.449, "largest_force_left_eV_per_angstrom": 0.057, "dopants": {"B": {"effective_coordination_number": 2.99, "oxygen_bond_angstrom": 1.367, "share_of_its_oxygens_on_Si": 0.33, "share_of_its_oxygens_on_Hf": 0.0}, "Th": {"effective_coordination_number": 5.78, "oxygen_bond_angstrom": 2.328, "share_of_its_oxygens_on_Si": 0.46, "share_of_its_oxygens_on_Hf": 0.42}}, "Si_O_Si_bridges": 42, "oxygens_on_one_Si": 12, "O_O_bonds": 0}, "structure_from_the_learned_potentials": {"cell_angstrom": [10.5, 10.5, 30.0], "elements": "O Si Si Si O O O Si O O O Si Si O Si O Si Si Si O Si O O Si O O O Si Si O O O O O Si O O Si O O Si O O O O Si O O Si O O O O Si O Si O O O Si Si O O Si O O O O O O O O Hf O O Hf O O O O Hf O O Hf Hf O Hf O O O Hf O Hf O O O O O Hf O Hf O O O Hf O O Hf O O Hf Hf O O Hf O O O O Hf Hf O O O O Hf O Hf O O Hf O O O Hf O O O Hf O Hf O O Hf O O Th O Th O O B O O Th O O O O Th Th O O O O B Th", "tags": "11100011111001000110111001011001110001011000001100101011000001110010000121212211121221122211111221212111221211112122221122111122221211222222112111111111111111111111111", "positions_angstrom": [[1.791, 2.678, 11.899], [1.913, 3.971, 10.895], [5.296, 6.852, 9.875], [1.159, 3.825, 6.264], [6.919, 7.622, 6.28], [6.469, 1.469, 6.502], [0.425, 4.139, 10.166], [7.156, 5.125, 15.3], [10.129, 0.187, 15.322], [8.148, 9.613, 10.94], [3.708, 6.765, 10.319], [8.874, 3.632, 6.59], [10.361, 4.846, 8.765], [1.971, 2.253, 14.596], [3.841, 4.795, 6.068], [1.033, 4.197, 7.851], [7.846, 0.888, 7.179], [7.284, 9.781, 9.588], [4.677, 9.769, 10.174], [4.77, 3.497, 5.669], [5.716, 5.563, 12.593], [10.001, 0.861, 10.53], [5.665, 0.114, 14.674], [8.081, 8.376, 7.164], [1.217, 0.791, 8.501], [6.402, 6.025, 14.087], [1.856, 8.238, 7.682], [5.358, 0.233, 16.241], [0.534, 10.453, 9.697], [8.982, 2.022, 6.883], [10.392, 9.069, 9.134], [5.895, 4.007, 12.585], [5.937, 0.216, 10.043], [4.256, 6.287, 12.877], [2.26, 1.358, 7.398], [3.602, 4.779, 7.667], [3.718, 9.927, 8.892], [8.847, 0.44, 11.605], [2.317, 4.683, 5.476], [7.773, 1.576, 11.89], [2.506, 1.828, 13.117], [7.567, 8.204, 8.723], [1.594, 2.268, 6.25], [10.159, 4.002, 5.638], [4.715, 6.122, 5.747], [6.066, 3.047, 6.552], [2.046, 5.351, 11.771], [3.989, 9.866, 11.614], [0.318, 7.854, 8.158], [0.245, 6.421, 8.931], [1.605, 9.918, 10.765], [8.157, 9.908, 6.623], [8.214, 1.199, 14.607], [4.162, 3.597, 8.61], [7.123, 3.518, 15.217], [3.046, 6.605, 11.816], [7.372, 3.883, 6.028], [3.384, 2.216, 8.211], [7.768, 0.681, 8.764], [3.17, 9.232, 7.515], [5.41, 7.195, 6.756], [3.382, 3.883, 10.062], [6.125, 6.069, 11.054], [2.459, 9.572, 12.051], [5.585, 6.609, 8.271], [2.811, 0.039, 6.622], [4.066, 1.968, 12.965], [9.612, 7.793, 7.037], [8.996, 4.578, 7.912], [4.389, 8.449, 6.824], [5.712, 3.369, 8.124], [5.582, 8.414, 10.156], [4.236, 0.067, 24.095], [1.918, 7.115, 18.77], [5.709, 0.068, 22.711], [3.304, 0.087, 20.377], [2.944, 8.824, 24.468], [8.229, 7.066, 22.516], [9.604, 8.84, 20.677], [4.849, 3.588, 18.762], [0.628, 1.802, 19.285], [8.232, 3.567, 22.517], [7.141, 7.143, 18.9], [4.237, 3.567, 24.098], [6.821, 5.32, 23.002], [4.736, 0.114, 18.925], [0.532, 5.336, 19.307], [5.704, 7.068, 22.708], [0.138, 1.817, 24.519], [0.137, 8.818, 24.521], [5.894, 1.802, 19.113], [9.559, 5.308, 20.708], [8.497, 3.523, 20.391], [7.078, 1.86, 20.82], [1.898, 5.339, 20.839], [2.983, 0.068, 22.51], [5.384, 8.816, 24.524], [9.938, 7.083, 18.941], [9.488, 3.567, 24.099], [7.244, 0.031, 18.92], [1.57, 5.322, 22.996], [1.866, 8.823, 20.824], [7.436, 3.282, 18.587], [1.91, 1.821, 20.849], [1.574, 1.819, 22.995], [0.453, 7.07, 22.706], [2.117, 0.16, 13.225], [6.824, 1.817, 23.004], [0.691, 1.876, 17.172], [9.99, 3.523, 18.951], [5.919, 8.887, 19.081], [8.477, 7.098, 20.404], [5.708, 3.568, 22.711], [7.046, 5.2, 20.66], [1.573, 8.82, 22.994], [0.458, 0.069, 22.705], [0.135, 5.319, 24.521], [5.382, 5.319, 24.524], [8.724, 5.632, 15.217], [3.378, 3.617, 20.348], [9.486, 7.068, 24.098], [8.235, 0.061, 22.518], [2.874, 8.442, 15.668], [9.633, 1.82, 20.751], [3.057, 5.728, 16.122], [8.519, 0.076, 20.452], [2.981, 3.57, 22.514], [9.491, 0.065, 24.097], [8.195, 5.32, 24.472], [8.198, 1.82, 24.473], [0.549, 8.874, 19.208], [2.941, 5.324, 24.467], [4.397, 1.877, 20.603], [4.418, 5.443, 20.383], [6.822, 8.818, 23.001], [2.977, 7.077, 22.512], [0.456, 3.57, 22.706], [2.945, 1.82, 24.467], [4.234, 7.069, 24.096], [5.385, 1.817, 24.524], [3.219, 7.092, 20.316], [0.579, 8.942, 17.136], [8.195, 8.817, 24.474], [5.921, 5.37, 18.928], [6.33, 1.37, 16.95], [9.888, 3.549, 15.564], [1.125, 7.077, 16.2], [3.831, 0.781, 16.426], [8.567, 2.082, 16.662], [0.546, 5.37, 14.706], [2.331, 7.974, 12.385], [9.307, 0.424, 14.279], [4.688, 7.049, 18.359], [6.343, 5.623, 16.647], [1.792, 0.106, 16.091], [4.395, 8.726, 20.464], [0.557, 5.258, 17.281], [5.619, 9.199, 16.893], [9.554, 10.478, 13.01], [6.231, 1.958, 13.423], [4.723, 7.233, 16.011], [7.075, 8.824, 20.859], [2.059, 3.586, 18.809], [1.971, 0.073, 18.835], [9.92, 0.157, 18.907], [9.856, 4.84, 15.1], [1.794, 3.7, 16.325]]}, "structure_after_r2SCAN": {"cell_angstrom": [10.5, 10.5, 30.0], "elements": "O Si Si Si O O O Si O O O Si Si O Si O Si Si Si O Si O O Si O O O Si Si O O O O O Si O O Si O O Si O O O O Si O O Si O O O O Si O Si O O O Si Si O O Si O O O O O O O O Hf O O Hf O O O O Hf O O Hf Hf O Hf O O O Hf O Hf O O O O O Hf O Hf O O O Hf O O Hf O O Hf Hf O O Hf O O O O Hf Hf O O O O Hf O Hf O O Hf O O O Hf O O O Hf O Hf O O Hf O O Th O Th O O B O O Th O O O O Th Th O O O O B Th", "tags": "11100011111001000110111001011001110001011000001100101011000001110010000121212211121221122211111221212111221211112122221122111122221211222222112111111111111111111111111", "positions_angstrom": [[1.818, 2.704, 11.779], [1.944, 4.028, 10.845], [5.302, 6.932, 9.837], [1.159, 3.825, 6.264], [6.919, 7.622, 6.28], [6.469, 1.469, 6.502], [0.432, 4.185, 10.17], [7.33, 5.301, 15.034], [10.266, 0.482, 15.133], [8.108, 9.663, 10.936], [3.708, 6.934, 10.286], [8.874, 3.632, 6.59], [10.361, 4.846, 8.765], [2.402, 2.435, 14.352], [3.841, 4.795, 6.068], [1.033, 4.197, 7.851], [7.846, 0.888, 7.179], [7.221, 9.779, 9.594], [4.668, 9.807, 10.18], [4.77, 3.497, 5.669], [5.676, 5.711, 12.515], [10.004, 0.897, 10.43], [5.764, 0.253, 14.362], [8.081, 8.376, 7.164], [1.217, 0.791, 8.501], [6.551, 6.215, 13.84], [1.856, 8.238, 7.682], [5.559, 0.444, 15.942], [0.535, 10.452, 9.672], [8.982, 2.022, 6.883], [10.392, 9.069, 9.134], [5.53, 4.16, 12.603], [5.9, 0.29, 10.061], [4.291, 6.573, 12.817], [2.26, 1.358, 7.398], [3.602, 4.779, 7.667], [3.718, 9.927, 8.892], [8.856, 0.507, 11.502], [2.317, 4.683, 5.476], [7.862, 1.725, 11.719], [2.7, 1.861, 12.867], [7.567, 8.204, 8.723], [1.594, 2.268, 6.25], [10.159, 4.002, 5.638], [4.715, 6.122, 5.747], [6.066, 3.047, 6.552], [2.132, 5.397, 11.729], [3.988, 9.649, 11.612], [0.318, 7.854, 8.158], [0.245, 6.421, 8.931], [1.63, 9.952, 10.724], [8.157, 9.908, 6.623], [8.28, 1.316, 14.39], [4.162, 3.597, 8.61], [7.27, 3.718, 14.883], [3.035, 6.716, 11.772], [7.372, 3.883, 6.028], [3.384, 2.216, 8.211], [7.768, 0.681, 8.764], [3.17, 9.232, 7.515], [5.41, 7.195, 6.756], [3.415, 3.945, 10.038], [6.128, 6.124, 10.98], [2.436, 9.58, 12.024], [5.585, 6.609, 8.271], [2.811, 0.039, 6.622], [4.204, 1.776, 12.422], [9.612, 7.793, 7.037], [8.996, 4.578, 7.912], [4.389, 8.449, 6.824], [5.712, 3.369, 8.124], [5.664, 8.5, 10.073], [4.546, 0.366, 23.686], [2.167, 7.407, 18.457], [6.019, 0.367, 22.301], [3.582, 0.366, 19.981], [3.254, 9.124, 24.058], [8.539, 7.365, 22.107], [9.902, 9.147, 20.257], [5.162, 3.893, 18.39], [0.92, 2.112, 18.9], [8.542, 3.866, 22.108], [7.395, 7.442, 18.516], [4.547, 3.867, 23.689], [7.131, 5.619, 22.593], [5.026, 0.394, 18.568], [0.824, 5.676, 18.884], [6.014, 7.368, 22.299], [0.448, 2.116, 24.109], [0.447, 9.118, 24.112], [6.164, 2.093, 18.736], [9.865, 5.612, 20.307], [8.81, 3.822, 19.985], [7.376, 2.138, 20.43], [2.185, 5.615, 20.437], [3.293, 0.368, 22.1], [5.694, 9.115, 24.114], [10.172, 7.374, 18.543], [9.799, 3.866, 23.689], [7.544, 0.324, 18.49], [1.88, 5.621, 22.587], [2.158, 9.138, 20.43], [7.779, 3.435, 18.192], [2.214, 2.124, 20.437], [1.884, 2.119, 22.586], [0.763, 7.37, 22.296], [2.156, 0.243, 13.134], [7.134, 2.117, 22.594], [1.014, 2.174, 16.808], [10.31, 3.838, 18.552], [6.201, 9.177, 18.719], [8.762, 7.386, 19.996], [6.019, 3.868, 22.302], [7.356, 5.481, 20.246], [1.883, 9.119, 22.585], [0.768, 0.368, 22.296], [0.445, 5.618, 24.112], [5.692, 5.618, 24.115], [8.894, 5.803, 14.904], [3.668, 3.92, 19.949], [9.796, 7.367, 23.689], [8.545, 0.361, 22.108], [3.072, 8.72, 15.253], [9.94, 2.117, 20.347], [3.21, 6.04, 15.639], [8.812, 0.376, 20.032], [3.291, 3.869, 22.105], [9.801, 0.365, 23.688], [8.505, 5.619, 24.062], [8.508, 2.119, 24.064], [0.832, 9.119, 18.798], [3.251, 5.623, 24.058], [4.68, 2.174, 20.207], [4.709, 5.733, 20.042], [7.132, 9.117, 22.592], [3.287, 7.376, 22.103], [0.766, 3.869, 22.296], [3.255, 2.12, 24.058], [4.544, 7.369, 23.687], [5.695, 2.117, 24.115], [3.508, 7.386, 19.933], [0.814, 9.095, 16.727], [8.505, 9.116, 24.065], [6.162, 5.7, 18.57], [6.526, 1.614, 16.569], [10.068, 3.723, 15.27], [1.257, 7.348, 15.509], [4.06, 1.004, 16.178], [8.83, 2.191, 16.414], [0.668, 5.492, 14.244], [2.171, 7.992, 12.387], [9.398, 0.583, 14.102], [4.905, 7.33, 18.018], [6.54, 5.845, 16.362], [2.018, 0.343, 15.851], [4.69, 9.018, 20.101], [0.811, 5.658, 16.833], [5.869, 9.427, 16.573], [9.613, 10.525, 12.874], [6.301, 2.124, 13.21], [4.891, 7.502, 15.668], [7.384, 9.143, 20.456], [2.364, 3.913, 18.382], [2.239, 0.331, 18.429], [10.192, 0.484, 18.454], [10.008, 4.98, 14.754], [2.025, 4.006, 15.964]]}, "run_times": ["melt and quench of 2 cells with the learned potential PET-MAD, 64 runs (167 atoms): 2,367 to 5,486 s each on 4 vCPUs (AMD EPYC, Intel Xeon).", "r²SCAN relaxation, 128 runs (167 atoms): 151 to 1,305 s each on 16 vCPUs (AMD EPYC, Intel Xeon).", "HSE06 single point, 4 runs (167 atoms): 779 to 1,494 s each on 16 vCPUs (AMD EPYC, Intel Xeon)."]}